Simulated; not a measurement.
{"material": "amorphous In₂O₃", "defect": "Se in place of O", "method": "These results are calculated by density functional theory, in the hybrid HSE06 unless a key names another functional. The film is modelled by 6 periodic cells, with no surface, which were chosen from 8 for a low energy and a wide gap. First the learned potential PET-MAD-S 1.6 quenched them from the melt at about 60 K/ps, with springs to keep hot anions from pairing. r²SCAN then aged each by keeping whichever of over 100 local disturbances lowered it, and r²SCAN+rVV10 relaxed it to zero stress. Plain r²SCAN then relaxed its atoms once more. Each site is a random O atom of a cell. The film only relaxes about the defect, and isn't melted or annealed with it, so an impurity that was there during growth may be bonded otherwise. Our plane-wave PAW DFT code relaxed each charge at fixed volume and spin, first in r²SCAN (500 eV) from distorted starts and from the neighbouring charges' structures, and then in HSE06 (450 eV) from the best of those, at the k-point (¼, ¼, ¼), with Γ too for the band edges. Spin–orbit coupling and zero-point motion are left out. Charged cells have Kumagai and Oba's correction, and vertical levels that of Gake et al., both in our own code, with the film's dielectric constants from perturbation theory in r²SCAN, at Γ in one to three of its cells.", "known_error": "In our tests, mostly on vacancies, H and main-group guests in oxides and nitrides, a site's thermodynamic level in HSE06 moved by 0.05 eV in VASP at the same structures (root mean square), by 0.2 in a cell four times as large, and by 0.2 with 60% more starts, which moved a mean of six sites by 0.1. Most hardly moved, and a few by 1 eV or more. Those starts moved HSE06's vertical levels by 0.4 eV, and formation energies in both HSE06 and r²SCAN by 0.2, apart from two sites in Si₃N₄. Where we compared them, HSE06's gaps of such cells lay from about 1.5 eV under measured ones (SiO₂ and AlN) to about 1 over (Nb₂O₅), so whether a level near an edge is in a real film's gap isn't settled.", "check_against_measurements": "In HSE06, eleven vertical levels in amorphous oxides were 0.9 eV from measured absorption, photoemission and detrapping energies (root mean square), which misses our bar of 0.6, though an absorption also has the attraction that these leave out. The error in a change was 1.2 eV, against 2.1 for predicting none. HSE06's thermodynamic levels in two silicate glasses failed against redox potentials in melts: under 80% of pairs were in order, and changes were worse than predicting none. A melt compensates each charge and these cells don't, and the errors follow the defect's charge, by about 1 eV for each unit.", "definitions": "A level is the Fermi level at which two relaxed charges are equal in energy, whatever barrier lies between them. A vertical level keeps the atoms of its first charge, and has no attraction between electron and hole. Each method's edges are its own highest filled and lowest empty levels of the same cell with nothing added. They can be tail states, and they and the film's own traps can lie on the miscoordinated atoms that a fast quench leaves. U is the level at which a charge gains an electron less that at which it loses one. It is given only at sites where every carrier is on or beside the defect, so its mean needn't be the difference of the mean levels. A carrier counts as spread if under about half of it lies in a sphere of 15 atoms' volume. So small a cell can't hold a shallow, hydrogen-like state. A state with no unpaired electron is spin-restricted. Each method has its own state of each charge, which is the lowest that it found, except that one with a spread carrier has to be 0.7 eV lower to count, and one with a carrier trapped elsewhere 0.5 eV. Charges that weren't tried can be lower, as the film itself can trap further carriers. A bond is any contact within 0.45 Å of the covalent radii's sum that no third atom bridges at over 80°. Formation energies have the Fermi level at the method's own valence edge, and exchange atoms with trigonal Se and O₂ molecules. They leave out what the glass itself gained, where undoing the defect shows a gain. An atom's spin or share is that in its Voronoi cell.", "charges_tried": ["+2", "+1", "0", "−1"], "site": "5 of 6", "place_angstrom": [7.42, 9.04, 1.39], "bonds_of_the_O_that_was_there_in_r2scan": "In at 2.15, In at 2.15, In at 2.21, In at 2.31 Å", "the_host_cells_atoms_by_number_of_bonds_in_r2scan": {"In": {"4": 1, "5": 16, "6": 25}, "O": {"3": 18, "4": 45}}, "structure_before_relaxing_made_from_the_r2scan_host": {"lattice_angstrom": [[11.082, 0.088, -0.515], [0.084, 11.219, 0.023], [-0.516, 0.017, 11.372]], "positions_angstrom": {"In1": [3.21, 7.1, 1.6], "In2": [7.76, 7.06, 2.15], "In3": [7.23, 2.77, 7.62], "In4": [1.59, 1.68, 11.07], "In5": [4.67, 5.06, 7.81], "In6": [4.17, 2.0, 8.85], "In7": [0.44, 5.51, 0.31], "In8": [4.69, 6.57, 4.82], "In9": [-0.03, 9.4, 11.03], "In10": [6.62, 4.74, 10.38], "In11": [10.27, 2.87, 4.94], "In12": [2.03, 4.19, 6.14], "In13": [7.79, 0.8, 4.27], "In14": [5.88, 9.59, 2.87], "In15": [7.46, 8.31, 5.59], "In16": [10.37, 0.81, 7.76], "In17": [8.93, 3.39, 1.87], "In18": [9.41, 5.43, 7.63], "In19": [0.04, 0.72, 2.55], "In20": [10.26, 8.63, 7.57], "In21": [7.61, 4.67, 4.9], "In22": [3.17, 10.27, 1.17], "In23": [5.38, -0.2, 6.3], "In24": [1.41, 6.4, 8.99], "In25": [2.42, 9.97, 8.76], "In26": [5.77, 4.24, 2.2], "In27": [1.27, 4.18, 2.99], "In28": [5.88, 1.47, 0.74], "In29": [9.35, 2.78, 10.25], "In30": [10.54, 6.9, 4.77], "In31": [8.58, 10.85, 1.21], "In32": [5.67, 8.15, 8.27], "In33": [0.11, 8.11, 2.44], "In34": [7.49, 10.87, 8.99], "In35": [2.67, 9.39, 4.57], "In36": [10.71, 10.42, 4.84], "In37": [3.27, 1.39, 3.31], "In38": [5.89, 9.52, -0.27], "In39": [2.15, 0.8, 6.39], "In40": [2.9, 4.56, 11.06], "In41": [8.24, 7.45, 10.25], "In42": [4.92, 3.01, 5.35], "O43": [6.7, 10.21, 4.72], "O44": [1.82, 8.74, 1.4], "O45": [0.97, 8.45, 9.26], "O46": [10.6, 10.17, 0.95], "O47": [9.93, 4.34, 0.31], "O48": [9.5, 8.92, 5.66], "O49": [8.37, 2.82, 3.85], "O50": [9.68, 10.19, 8.94], "O51": [6.86, 9.66, 7.29], "O52": [3.96, 1.11, 5.29], "O53": [8.23, 4.2, 9.09], "O54": [4.55, 5.49, 1.16], "O55": [7.71, 6.32, 0.2], "O56": [0.66, 10.52, 7.33], "O57": [10.6, 7.63, -0.2], "O58": [1.55, 10.74, 10.7], "O59": [6.84, 0.37, 2.34], "O60": [4.86, 2.38, 2.39], "O61": [2.57, 0.8, 8.45], "O62": [7.72, 5.04, 2.74], "O63": [6.73, 0.17, 10.93], "O64": [2.75, 3.33, 4.2], "O65": [5.63, 3.45, 9.09], "O66": [1.21, 6.13, 2.27], "O67": [6.93, 8.95, 9.85], "O68": [3.42, 7.65, 3.67], "O69": [1.97, 0.9, 1.71], "O70": [6.42, 7.64, 3.71], "O71": [8.74, 7.32, 8.28], "O72": [9.57, 11.17, 3.2], "O73": [0.33, 4.84, 4.98], "O74": [9.01, 3.77, 6.41], "O75": [10.92, 2.77, 2.84], "O76": [11.05, 2.01, 9.34], "O77": [1.33, 0.1, 4.44], "O78": [5.76, 7.34, 6.39], "O79": [4.69, 11.21, 0.14], "O80": [4.67, 8.66, 1.22], "O81": [0.08, 6.66, 7.31], "O82": [2.88, 4.98, 8.99], "O83": [5.43, 4.7, 4.19], "O84": [6.99, 3.3, 0.66], "O85": [9.53, 1.6, 0.71], "O86": [5.79, 12.0, 8.19], "O87": [5.74, 6.25, 9.14], "O88": [3.49, 2.55, 10.79], "O89": [9.59, 0.9, 5.74], "O90": [1.75, 3.68, 0.8], "O91": [9.65, 7.33, 2.91], "O92": [4.15, 9.03, 9.37], "O93": [0.89, 2.47, 6.62], "O94": [6.27, 4.3, 6.54], "O95": [0.7, 8.58, 4.52], "O96": [3.92, 10.51, 3.19], "O97": [3.43, 9.99, 6.46], "O98": [1.84, 6.4, 11.13], "O99": [6.57, 1.68, 5.75], "O100": [8.49, 1.46, 8.64], "O101": [3.35, 5.79, 6.27], "O102": [3.7, 3.16, 7.07], "O103": [-0.19, 5.17, 9.62], "O104": [8.58, 6.38, 5.56], "Se105": [7.42, 9.04, 1.39]}}, "gap_in_hse06_ev": 2.21, "gap_in_r2scan_ev": 1.24, "levels": [{"charges": "+2/+1", "above_valence_edge_in_hse06_ev": 2.38, "below_conduction_edge_in_hse06_ev": -0.17, "above_valence_edge_in_r2scan_ev": 1.52, "notes_on_hse06": ["Here it lies above the conduction edge, so charge +1 is at best metastable."]}, {"charges": "+1/0", "above_valence_edge_in_hse06_ev": 1.43, "below_conduction_edge_in_hse06_ev": 0.78, "above_valence_edge_in_r2scan_ev": 0.96}, {"charges": "0/−1", "above_valence_edge_in_hse06_ev": null, "below_conduction_edge_in_hse06_ev": null, "notes_on_hse06": ["Here there is no value, as a carrier is spread over the cell at charge −1."]}, {"charges": "+2/0", "above_valence_edge_in_hse06_ev": 1.9, "below_conduction_edge_in_hse06_ev": 0.31, "above_valence_edge_in_r2scan_ev": 1.24}], "vertical_levels": [{"from_charge": "+1", "to_charge": "0", "above_valence_edge_in_hse06_ev": 2.7, "below_conduction_edge_in_hse06_ev": -0.49, "notes_on_hse06": ["Here it lies within the conduction band."]}, {"from_charge": "0", "to_charge": "+1", "above_valence_edge_in_hse06_ev": 0.18, "below_conduction_edge_in_hse06_ev": 2.03}], "u_by_charge_in_hse06_ev": {"+1": -0.95}, "states_in_hse06": [{"charge": "+2", "unpaired_electrons": 0, "carriers": "on or beside the defect", "lowest_of_the_charges_tried_at_fermi_levels": "below 1.90 eV", "formation_energy_in_r2scan_ev": 1.0, "correction_included_in_hse06_ev": 0.48, "bonds_of_the_added_Se": "O at 1.87, In at 2.97, In at 2.97, In at 3.05 Å", "new_bonds_between_anions": ["O72–Se105 at 1.87 Å"], "unpaired_electrons_tried_in_either_method": [0, 2], "starts": {"HSE06": 2, "r²SCAN": 19}, "largest_force_ev_per_angstrom": 0.032, "relaxed_positions_of_atoms_that_moved_over_0.15_angstrom": {"In1": [3.3, 7.05, 1.72], "In2": [8.04, 6.98, 2.03], "In3": [7.43, 2.86, 7.75], "In4": [1.56, 0.99, 10.49], "In5": [4.59, 4.86, 7.99], "In6": [4.15, 1.86, 8.78], "In7": [0.46, 5.95, 0.49], "In8": [4.37, 6.53, 5.1], "In9": [0.81, 9.0, 11.12], "In10": [6.76, 4.82, 10.42], "In11": [10.21, 3.15, 4.85], "In12": [2.06, 4.1, 6.01], "In13": [7.6, 1.22, 4.3], "In14": [5.98, 9.63, 2.7], "In15": [7.49, 8.41, 5.36], "In16": [10.35, 1.45, 7.2], "In19": [0.22, 0.8, 2.27], "In20": [10.08, 8.71, 7.65], "In21": [7.33, 5.07, 4.88], "In22": [3.45, 10.49, 1.39], "In23": [5.24, -0.26, 6.08], "In25": [2.57, 9.79, 8.27], "In26": [5.67, 4.17, 2.29], "In27": [1.0, 4.25, 2.89], "In28": [6.82, 1.27, 0.65], "In29": [10.14, 3.53, 10.45], "In30": [10.59, 6.89, 4.94], "In31": [9.92, 11.74, -1.17], "In32": [5.91, 7.86, 8.14], "In33": [0.2, 8.16, 2.67], "In34": [7.14, 10.79, 8.65], "In35": [2.61, 9.43, 4.33], "In37": [3.37, 1.57, 3.36], "In38": [5.19, 9.22, -0.67], "In39": [1.99, 0.73, 6.27], "In40": [2.74, 4.18, 11.13], "In41": [8.37, 8.15, 10.37], "In42": [5.07, 2.99, 5.4], "O43": [6.73, 10.49, 4.47], "O44": [1.98, 9.02, 1.89], "O45": [0.95, 8.62, 9.03], "O46": [11.75, 11.02, -0.36], "O47": [10.07, 4.71, 0.84], "O49": [8.26, 3.3, 4.21], "O50": [9.19, 9.86, 9.21], "O51": [6.73, 9.52, 7.02], "O52": [3.81, 1.2, 5.37], "O53": [8.39, 4.13, 9.3], "O54": [4.26, 5.2, 1.22], "O55": [7.89, 6.61, 0.03], "O56": [0.43, 10.77, 7.16], "O57": [10.74, 7.98, 0.03], "O58": [2.67, 10.23, 10.7], "O59": [8.01, 1.45, 2.29], "O60": [5.32, 2.34, 3.24], "O61": [2.36, 0.67, 8.45], "O62": [7.51, 5.11, 2.66], "O63": [7.24, 0.73, 10.34], "O64": [2.58, 3.43, 4.03], "O65": [5.69, 3.25, 9.08], "O66": [1.38, 6.27, 2.39], "O67": [6.53, 9.07, 9.85], "O68": [3.62, 7.72, 3.71], "O69": [2.28, 1.08, 1.67], "O70": [6.8, 7.86, 3.45], "O71": [8.63, 7.32, 8.45], "O72": [10.17, 10.24, 2.35], "O74": [9.4, 3.52, 6.85], "O76": [10.9, 1.94, 9.21], "O77": [1.24, 0.05, 4.23], "O78": [5.96, 7.16, 6.17], "O79": [5.56, 10.91, 0.88], "O80": [4.76, 8.49, 1.21], "O81": [0.0, 6.64, 7.5], "O82": [2.84, 4.97, 9.25], "O83": [5.26, 4.86, 4.28], "O84": [6.88, 3.42, 0.63], "O85": [10.04, 1.92, 0.37], "O86": [5.17, 11.37, 8.21], "O87": [5.74, 6.08, 9.13], "O88": [3.22, 2.22, 10.64], "O89": [9.56, 0.99, 5.1], "O90": [1.46, 3.92, 0.73], "O91": [9.81, 7.14, 3.01], "O92": [3.98, 8.43, 8.89], "O95": [0.74, 8.52, 4.73], "O96": [4.11, 10.58, 3.34], "O97": [3.28, 9.97, 6.27], "O98": [1.74, 7.02, 11.15], "O99": [6.5, 1.57, 6.06], "O100": [8.5, 1.08, 8.1], "O101": [3.16, 5.79, 6.58], "O103": [-0.19, 5.25, 9.88], "O104": [8.67, 6.33, 5.72], "Se105": [8.62, 9.9, 1.37]}}, {"charge": "+1", "unpaired_electrons": 1, "carriers": "on or beside the defect", "formation_energy_in_r2scan_ev": 2.52, "correction_included_in_hse06_ev": 0.16, "bonds_of_the_added_Se": "In at 2.76, In at 2.77, In at 2.94 Å", "atoms_with_most_spin": [{"atom": "Se105", "spin": 0.7}, {"atom": "O72", "spin": 0.15, "from_the_added_atom_angstrom": 2.7, "bonds": "In at 2.10, In at 2.15, In at 2.16 Å"}], "other_minima": [{"uncorrected_energy_over_this_in_hse06_ev": 0.2, "unpaired_electrons": 1}], "unpaired_electrons_tried_in_either_method": [1], "starts": {"HSE06": 2, "r²SCAN": 23}, "largest_force_ev_per_angstrom": 0.04, "relaxed_positions_of_atoms_that_moved_over_0.15_angstrom": {"In2": [8.06, 6.92, 2.03], "In3": [7.45, 2.84, 7.7], "In4": [1.56, 1.04, 10.58], "In5": [4.6, 4.87, 7.92], "In7": [0.42, 6.02, 0.57], "In8": [4.43, 6.52, 5.03], "In9": [0.72, 9.04, 11.14], "In11": [10.21, 3.12, 4.84], "In12": [2.06, 4.11, 5.98], "In13": [7.64, 1.08, 4.28], "In14": [5.79, 9.23, 2.93], "In16": [10.38, 1.45, 7.23], "In17": [8.82, 3.3, 1.94], "In19": [0.15, 0.76, 2.25], "In20": [10.03, 8.7, 7.67], "In21": [7.36, 5.04, 4.8], "In22": [3.44, 10.51, 1.38], "In23": [5.27, -0.3, 6.13], "In25": [2.42, 9.82, 8.28], "In26": [5.64, 4.13, 2.23], "In27": [0.95, 4.26, 2.88], "In28": [6.73, 1.21, 0.66], "In29": [10.15, 3.58, 10.47], "In30": [10.62, 6.89, 4.93], "In31": [9.91, 11.8, -1.17], "In32": [5.75, 7.88, 8.17], "In33": [0.12, 8.34, 2.71], "In34": [7.17, 10.75, 8.69], "In35": [2.65, 9.47, 4.38], "In37": [3.29, 1.53, 3.39], "In38": [5.15, 9.43, -0.72], "In40": [2.72, 4.29, 11.1], "In41": [8.3, 8.09, 10.36], "In42": [5.11, 2.94, 5.35], "O43": [6.71, 10.32, 4.52], "O44": [1.97, 9.02, 1.89], "O45": [0.86, 8.6, 9.05], "O46": [11.64, 11.05, -0.29], "O47": [10.14, 4.72, 0.96], "O49": [8.26, 3.23, 4.2], "O50": [9.17, 9.83, 9.25], "O51": [6.75, 9.49, 7.08], "O53": [8.4, 4.11, 9.3], "O54": [4.28, 5.28, 1.2], "O55": [7.95, 6.47, 0.01], "O56": [0.49, 10.76, 7.19], "O57": [10.66, 8.03, 0.08], "O58": [2.47, 10.25, 10.67], "O59": [7.97, 1.36, 2.28], "O60": [5.24, 2.32, 3.17], "O61": [2.39, 0.71, 8.47], "O62": [7.53, 5.02, 2.6], "O63": [7.26, 0.63, 10.42], "O64": [2.54, 3.42, 4.02], "O65": [5.72, 3.25, 9.04], "O66": [1.41, 6.31, 2.45], "O67": [6.47, 9.01, 9.83], "O68": [3.86, 7.87, 3.67], "O69": [2.22, 1.08, 1.66], "O70": [6.78, 7.53, 3.65], "O71": [8.64, 7.29, 8.45], "O72": [10.37, 10.37, 2.57], "O74": [9.41, 3.5, 6.85], "O75": [10.79, 2.66, 2.83], "O76": [10.91, 1.96, 9.24], "O78": [5.9, 7.14, 6.26], "O79": [5.24, 11.18, 0.45], "O81": [0.01, 6.58, 7.49], "O82": [2.83, 5.04, 9.2], "O83": [5.27, 4.82, 4.23], "O84": [6.85, 3.36, 0.6], "O85": [9.98, 2.01, 0.36], "O86": [5.23, 11.4, 8.24], "O87": [5.7, 6.06, 9.13], "O88": [3.17, 2.34, 10.61], "O89": [9.58, 0.96, 5.17], "O90": [1.47, 3.96, 0.72], "O91": [9.83, 7.17, 3.03], "O92": [3.88, 8.5, 8.93], "O95": [0.84, 8.49, 4.78], "O96": [4.14, 10.59, 3.31], "O97": [3.34, 9.95, 6.33], "O98": [1.68, 7.04, 11.17], "O99": [6.55, 1.52, 6.02], "O100": [8.52, 1.07, 8.13], "O101": [3.19, 5.79, 6.48], "O103": [-0.23, 5.3, 9.93], "O104": [8.68, 6.29, 5.72], "Se105": [8.06, 9.6, 1.39]}}, {"charge": "0", "unpaired_electrons": 0, "lowest_of_the_charges_tried_at_fermi_levels": "above 1.90 eV", "formation_energy_in_r2scan_ev": 3.48, "bonds_of_the_added_Se": "In at 2.60, In at 2.64, In at 2.65, In at 2.73 Å", "other_minima": [{"uncorrected_energy_over_this_in_hse06_ev": 0.22, "unpaired_electrons": 0}], "unpaired_electrons_tried_in_either_method": [0], "starts": {"HSE06": 2, "r²SCAN": 13}, "largest_force_ev_per_angstrom": 0.025, "relaxed_positions_of_atoms_that_moved_over_0.15_angstrom": {"In1": [3.03, 7.11, 1.74], "In2": [7.95, 6.89, 2.09], "In3": [7.38, 2.75, 7.82], "In7": [0.29, 6.06, 0.61], "In11": [10.3, 3.05, 4.92], "In12": [2.1, 4.12, 5.91], "In13": [7.96, 0.78, 4.06], "In14": [5.51, 9.13, 3.01], "In16": [10.45, 1.49, 7.45], "In17": [8.77, 3.29, 1.86], "In19": [0.14, 0.73, 2.68], "In20": [10.0, 8.54, 7.7], "In23": [5.43, -0.21, 6.05], "In24": [1.28, 6.42, 9.11], "In25": [2.23, 10.01, 8.73], "In27": [1.04, 4.08, 2.75], "In28": [5.88, 1.58, 0.61], "In29": [10.04, 3.45, 10.43], "In31": [8.81, 11.53, 0.49], "In32": [5.48, 8.13, 8.13], "In33": [-0.31, 8.81, 2.69], "In34": [7.37, 10.87, 8.75], "In36": [10.76, 10.42, 5.04], "In38": [5.51, 9.46, -0.43], "In40": [2.73, 4.58, 11.11], "In41": [8.15, 7.92, 10.26], "In42": [5.15, 2.9, 5.48], "O43": [6.7, 10.12, 4.46], "O44": [1.63, 8.86, 1.76], "O45": [0.76, 8.49, 9.27], "O46": [10.66, 10.6, 0.73], "O47": [10.22, 4.61, 0.9], "O49": [8.43, 3.04, 4.01], "O50": [9.25, 9.72, 9.32], "O51": [6.74, 9.6, 7.12], "O53": [8.33, 4.1, 9.29], "O54": [4.33, 5.46, 1.26], "O55": [7.88, 6.41, 0.06], "O56": [0.61, 10.77, 7.45], "O57": [10.41, 7.96, 0.08], "O59": [7.67, 1.28, 2.03], "O62": [7.59, 4.98, 2.66], "O63": [6.64, 0.59, 10.57], "O64": [2.58, 3.33, 3.98], "O66": [1.37, 6.07, 2.44], "O67": [6.55, 9.09, 9.69], "O68": [3.72, 7.84, 3.71], "O70": [6.51, 7.37, 3.7], "O71": [8.55, 7.18, 8.37], "O72": [9.87, 10.73, 3.16], "O74": [9.39, 3.52, 6.82], "O76": [11.17, 2.15, 9.27], "O80": [4.44, 8.58, 1.16], "O81": [-0.04, 6.59, 7.46], "O82": [2.76, 5.03, 9.07], "O84": [6.86, 3.5, 0.55], "O85": [9.87, 2.02, 0.47], "O86": [5.8, 12.11, 7.92], "O87": [5.57, 6.28, 9.12], "O89": [9.65, 0.99, 5.45], "O90": [1.62, 3.54, 0.62], "O92": [3.87, 8.91, 9.23], "O94": [6.48, 4.18, 6.57], "O95": [0.71, 8.56, 4.74], "O98": [1.71, 6.54, 11.21], "O99": [6.64, 1.48, 5.47], "O100": [8.58, 1.17, 8.28], "O103": [-0.36, 5.28, 9.97], "Se105": [7.56, 9.35, 1.36]}}, {"charge": "−1", "unpaired_electrons": 1, "carriers": "some spread over the cell", "bonds_of_the_added_Se": "In at 2.60, In at 2.64, In at 2.65, In at 2.72 Å", "atoms_with_most_spin": [{"atom": "In24", "spin": 0.02, "from_the_added_atom_angstrom": 7.3, "bonds": "O at 2.04, O at 2.12, O at 2.14, O at 2.15, O at 2.18 Å"}], "other_minima": [{"uncorrected_energy_over_this_in_hse06_ev": 0.21, "unpaired_electrons": 1}], "unpaired_electrons_tried_in_either_method": [1], "starts": {"HSE06": 4, "r²SCAN": 16}, "largest_force_ev_per_angstrom": 0.018, "relaxed_positions_of_atoms_that_moved_over_0.15_angstrom": {"In1": [3.04, 7.11, 1.74], "In2": [7.95, 6.89, 2.09], "In3": [7.39, 2.75, 7.8], "In4": [1.69, 1.59, 10.97], "In7": [0.3, 6.06, 0.61], "In11": [10.3, 3.05, 4.92], "In12": [2.1, 4.12, 5.92], "In13": [7.96, 0.78, 4.07], "In14": [5.52, 9.13, 3.01], "In16": [10.46, 1.48, 7.46], "In17": [8.78, 3.28, 1.86], "In19": [0.15, 0.73, 2.68], "In20": [10.01, 8.54, 7.69], "In23": [5.43, -0.21, 6.07], "In24": [1.29, 6.42, 9.1], "In25": [2.24, 10.01, 8.71], "In27": [1.04, 4.08, 2.75], "In28": [5.89, 1.58, 0.62], "In29": [10.05, 3.45, 10.43], "In31": [8.82, 11.53, 0.49], "In32": [5.48, 8.13, 8.13], "In33": [-0.3, 8.81, 2.69], "In34": [7.37, 10.86, 8.76], "In36": [10.77, 10.42, 5.04], "In38": [5.52, 9.46, -0.42], "In40": [2.74, 4.57, 11.11], "In41": [8.16, 7.92, 10.26], "In42": [5.15, 2.89, 5.47], "O43": [6.7, 10.13, 4.47], "O44": [1.64, 8.85, 1.74], "O45": [0.77, 8.49, 9.26], "O46": [10.67, 10.6, 0.73], "O47": [10.22, 4.62, 0.9], "O49": [8.42, 3.04, 4.01], "O50": [9.25, 9.72, 9.32], "O51": [6.75, 9.59, 7.12], "O53": [8.33, 4.1, 9.29], "O54": [4.34, 5.46, 1.26], "O55": [7.88, 6.41, 0.06], "O56": [0.61, 10.77, 7.45], "O57": [10.41, 7.96, 0.08], "O59": [7.68, 1.28, 2.03], "O62": [7.59, 4.98, 2.66], "O63": [6.65, 0.59, 10.57], "O64": [2.58, 3.32, 3.99], "O66": [1.38, 6.07, 2.44], "O67": [6.56, 9.08, 9.69], "O68": [3.72, 7.84, 3.72], "O70": [6.52, 7.37, 3.7], "O71": [8.55, 7.18, 8.37], "O72": [9.88, 10.73, 3.16], "O74": [9.38, 3.52, 6.81], "O76": [11.17, 2.15, 9.27], "O80": [4.45, 8.58, 1.16], "O81": [-0.04, 6.58, 7.46], "O84": [6.87, 3.5, 0.56], "O85": [9.87, 2.02, 0.47], "O86": [5.79, 12.08, 7.94], "O87": [5.57, 6.27, 9.12], "O89": [9.66, 0.99, 5.45], "O90": [1.62, 3.54, 0.62], "O92": [3.88, 8.9, 9.24], "O94": [6.47, 4.19, 6.57], "O95": [0.72, 8.56, 4.73], "O98": [1.72, 6.53, 11.2], "O99": [6.66, 1.49, 5.5], "O100": [8.58, 1.17, 8.28], "O103": [-0.35, 5.28, 9.97], "Se105": [7.56, 9.36, 1.36]}}]}